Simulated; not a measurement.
{"formula": "Sc3Rh4Cu", "space_group": "R-3m", "property": "surface energy and work function", "of": {"face": "(0 0 0 1)", "terminations": ["Rh, with Sc at 0.92 Å beneath it as cut", "Sc, with Rh at 0.71 Å beneath it as cut"]}, "method": {"name": "r²SCAN on a slab", "program": "dft", "known_error": "In our r²SCAN tests, work functions were 0.2 eV too low on average and up to 0.7 (37 faces of 16 crystals), and five elements' mean surface energies within 21% of measurement; compounds' are untested."}, "notes": ["The surface stress is rough: in our test on one face of a metal, it went from 0.8 to 1.9 N/m with the mesh and the thickness.", "The cut breaks 29.3 Sc–Rh (2.67 to 2.89 Å), 17.6 Rh–Rh (3.10 Å), 17.6 Sc–Sc (3.23 Å) and 5.9 Rh–Cu (2.70 Å) bonds per nm², for the two new faces together.", "The slab's two sides differ, so its energy and stress are their means, and any pair of numbers is in the order of the terminations.", "The slab is bare and stoichiometric. A learned potential (PET-OMat) chose its cut and starting positions, from which r²SCAN relaxed it, with its middle held. A reconstruction may have been missed, and no other thickness was tried."], "values": {"mean_surface_energy_J_per_m2": 2.02, "work_function_eV": [4.11, 2.77], "mean_tensile_surface_stress_averaged_over_directions_N_per_m": 2.0, "outer_atoms_move_out_from_slab_middle_A": [{"Rh": -0.31}, {"Sc": -0.06}]}, "structure": {"cell": {"a": 4.437, "c": 21.723}, "sites": [["Sc", "3a", 0, 0, 0], ["Sc", "6c", 0, 0, 0.2427], ["Rh", "6c", 0, 0, 0.1231], ["Rh", "6c", 0, 0, 0.3758], ["Cu", "3b", 0, 0, 0.5]], "relaxed_in": "r²SCAN", "starting_structure": "a calculated one from the Alexandria database", "slab": {"atoms": 16, "thickness_A": 14.5, "surface_cell": {"a": 4.44, "b": 4.44, "gamma": 120.0}}}, "ground_state": {"method": "r²SCAN", "program": "dft", "energy_above_hull_meV_per_atom": 0, "magnetic_order": "none"}, "notes_on_the_results": {"notes": ["Another cut of this face gives 2.05 J/m², as the mean of its two sides.", "Another cut of this face gives 2.01 J/m²."]}, "run_times": {"this_property": ["The learned potential PET-OMat, first guess at the structure, which DFT may not use (8 atoms): 15 s on 4 vCPUs (AMD EPYC).", "The learned potential PET-OMat, screening and relaxations of candidate slabs, 3 runs (at most 112 atoms): from 37 s (1 face) to 2.2 min (14 faces) on 16 vCPUs, summing to 3.5 min.", "r²SCAN relaxation in a fixed cell, 6 runs (cell with vacuum): from 29 s (16 atoms, 81 k-points, 5 steps) to 2.5 min (32 atoms, 45 k-points, 5 steps) on 16 vCPUs, summing to 7.6 min.", "r²SCAN single point, 10 runs: from 26 s (16 atoms, 169 k-points, cell with vacuum) to 3.9 min (48 atoms, 56 k-points, cell with vacuum) on 16 vCPUs, summing to 15 min.", "r²SCAN single point (8 atoms, 1,521 k-points): 97 s on 4 vCPUs (Intel Xeon).", "Together these used 7.1 vCPU-hours.", "These runs were for 6 cuts of its faces together."]}}